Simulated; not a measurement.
{"formula": "Mg3Ag2Al7", "space_group": "R-3m", "property": "electric field gradients and quadrupole couplings", "method": {"name": "r²SCAN", "program": "dft", "known_error": "In our tests on 74 crystals, 83 quadrupole couplings of various elements lay typically 10% from the measured ones, and within 25% four times in five, though small ones can be far off."}, "notes": ["The gradients are for atoms at rest. Vzz is the tensor's principal value of largest size. A coupling is the size of eQVzz/h, for the isotope's tabulated quadrupole moment Q (Stone, IAEA, INDC(NDS)-0833, 2021). A site's number counts its element's sites in the structure's order."], "caution": "Some of these results are doubtful; see the notes after them.", "values": {"sites": {"Mg1": {"Vzz_1e21_V_per_m2": 0.73, "asymmetry": 0.0, "isotope": "25Mg", "quadrupole_coupling_size_MHz": 3.52, "highest_NQR_line_MHz": 1.06}, "Mg2": {"Vzz_1e21_V_per_m2": 0.05, "asymmetry": 0.0, "isotope": "25Mg", "quadrupole_coupling_size_MHz": 0.245, "highest_NQR_line_MHz": 0.074}, "Ag": {"Vzz_1e21_V_per_m2": -4.0, "asymmetry": 0.0}, "Al1": {"Vzz_1e21_V_per_m2": -1.5, "asymmetry": 0.0, "Vzz_axis": "along c", "isotope": "27Al", "quadrupole_coupling_size_MHz": 5.31, "highest_NQR_line_MHz": 1.59}, "Al2": {"Vzz_1e21_V_per_m2": 0.77, "asymmetry": 0.47, "Vzz_axis": "at right angles to c", "isotope": "27Al", "quadrupole_coupling_size_MHz": 2.73, "highest_NQR_line_MHz": 0.788}}}, "structure": {"cell": {"a": 5.424, "c": 25.876}, "sites": [["Mg", "3a", 0, 0, 0], ["Mg", "6c", 0, 0, 0.143], ["Ag", "6c", 0, 0, 0.3346], ["Al", "3b", 0, 0, 0.5], ["Al", "18h", 0.164, 0.836, 0.2485]], "relaxed_in": "r²SCAN", "starting_structure": "a calculated one from the Alexandria database"}, "ground_state": {"method": "r²SCAN", "program": "dft", "energy_above_hull_meV_per_atom": 83, "magnetic_order": "none"}, "notes_on_the_results": {"notes": ["At Al2, a coarser mesh of k-points changes the gradient by 5%.", "By Löwdin's projections, Al1's p orbital along the axis of Vzz holds 0.73 electrons, and the two across it 0.88 each on average; Al2's p orbital along the axis of Vzz holds 0.93 electrons, and the two across it 0.87 each on average. These counts move charge from anions to cations, so they compare only between sites with like neighbours, and to about 0.03 electron. In our tests an imbalance of under 0.2 electron followed the gradient poorly.", "At Mg1, Mg2 and Ag, a coarser mesh of k-points may change the gradient by up to a quarter, or by 0.04 × 10²¹ V/m² where it is small."]}, "run_times": {"this_property": ["r²SCAN single point with electric field gradients (12 atoms, 864 k-points): 9 s on 16 vCPUs (AMD EPYC).", "r²SCAN single point with electric field gradients (12 atoms, 500 k-points): 14 s on 4 vCPUs (AMD EPYC).", "r²SCAN single point (12 atoms, 500 k-points): 20 s on 4 vCPUs (AMD EPYC).", "Together these used 4.7 vCPU-minutes."]}}